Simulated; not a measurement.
{"formula": "CaLa2Co", "space_group": "R3m", "property": "magnetic moments under pressure", "method": {"name": "r²SCAN, from cells of slightly less and more volume with the shape and atoms relaxed, at 0 K", "program": "dft", "known_error": "In our tests of r²SCAN on three strongly magnetic metals, the net moment's fall with pressure was within 12% of the measured one in two of them, but three times too small in YFe₂, and in 29 crystals whose d ln m/d ln V was 1 or more, another meta-GGA found no magnetic order in half, and typically differed by a factor of two in the rest."}, "notes": ["The remaining notes are on the crystal's structure and ground state.", "r²SCAN puts the magnetic metals Cr, Fe and Co too low in energy beside many of their compounds, so one that has been made can seem unstable, most of all where that element is among its competing phases."], "caution": "Some of these results are doubtful; see the notes after them.", "values": {"log_moment_slope_with_log_volume": null, "hydrostatic_bulk_modulus_GPa": null}, "structure": {"cell": {"a": 4.025, "c": 29.563}, "sites": [["Ca", "3a", 0, 0, 0], ["La", "3a", 0, 0, 0.2185], ["La", "3a", 0, 0, 0.4515], ["Co", "3a", 0, 0, 0.8358]], "relaxed_in": "r²SCAN", "starting_structure": "a calculated one from the Alexandria database"}, "ground_state": {"method": "r²SCAN", "program": "dft", "energy_above_hull_meV_per_atom": 82, "magnetic_order": "ferromagnetic", "kind_of_order_is_decided_in_this_method": false}, "notes_on_the_results": {"notes": ["The moments end in another state, even with no strain, so the numbers that follow may be far off, and don't count as results. With 2% less and more volume (steps of 0.02 in ln V), and the shape and atoms relaxed, in the same magnetic order, the pressure changes by +0.47 and −0.43 GPa, which is a bulk modulus of 22.6 GPa. Each 1% of volume changes a by 0.23% and c by 0.54%. The integral of the spin density's size, which is 0.26 μB per atom, changes by +0.80% when squeezed and by −2.08% when stretched. Those make no single slope, as where the spin state changes. The squeezed side alone gives a d ln m/d ln V of −0.40 and the stretched side −1.04, and neither counts as a result.", "Its elastic constants didn't settle whether the structure is mechanically stable, and these results are for it with its symmetry kept.", "The remaining notes are on the crystal's structure and ground state.", "The magnetic order is undecided, since a rougher run with opposed spins, which are slight within the atomic spheres, ended near or below parallel spins and wasn't followed up. DFT often gives a metal weak moments that the real one lacks, so this one's may not be real."]}, "run_times": {"this_property": ["r²SCAN relaxation in a fixed cell, 5 runs (4 atoms, 2,000 k-points, spin-polarised): from 51 s (1 step) to 1.8 min (3 steps) on 16 vCPUs (AMD EPYC), summing to 6.2 min."]}}